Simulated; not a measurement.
{"formula": "CaZrO3", "space_group": "R3c", "property": "quasiparticle band gap", "method": {"name": "G₀W₀ from r²SCAN, without phonons or spin–orbit coupling, but for the values that name the coupling", "program": "dft", "known_error": "In our tests on 47 oxides of early transition metals, G₀W₀ from r²SCAN was nearly always too wide: by 0.3 eV on average against ten band gaps, and by 1.2 against 37 edges of absorption. With Ti, V or Cr that is probably partly because our basis is incomplete."}, "notes": ["For the gap with spin–orbit coupling, each band edge is moved as the coupling moves it in r²SCAN.", "Excitons absorb light below this gap: by some tens of meV in a covalent semiconductor, by up to several tenths of an eV in an oxide, and by 1 to 4 eV where molecular ions or separate groups, such as NO₂⁻ or VO₄³⁻, hold them.", "The DFT code gives the quasiparticle levels, and our own scripts extrapolate them in plane waves and k-points and interpolate them onto a denser mesh of k-points.", "Coordinates of k are in the reciprocal axes of the conventional cell."], "structure": {"cell": {"a": 5.653, "c": 14.361}, "sites": [["Ca", "6a", 0, 0, 0], ["Zr", "6a", 0, 0, 0.2253], ["O", "18b", 0.075, 0.3481, 0.2942]], "relaxed_in": "r²SCAN", "starting_structure": "a calculated one from the Open Quantum Materials Database"}, "values": {"band_gap_eV": 6.73, "gap_type": "indirect", "valence_top_at": "near k = (0.17, 0.42, 1)", "conduction_bottom_at": "near k = (0.06, 0.06, 0)", "least_direct_gap_eV": 6.83, "least_direct_gap_at": "near k = (0.08, 0.08, 0)", "numerical_error_eV": 0.08, "quasiparticle_weight_at_valence_top": 0.77, "quasiparticle_weight_at_conduction_bottom": 0.82, "gap_between_the_same_states_in_r²SCAN_eV": 4.99, "gap_between_the_same_states_with_bare_exchange_eV": 15.4, "band_gap_with_spin_orbit_eV": 6.7, "least_direct_gap_with_spin_orbit_eV": 6.79}, "ground_state": {"method": "r²SCAN", "program": "dft", "energy_above_hull_meV_per_atom": 12, "band_gap_eV": 4.98, "magnetic_order": "none"}, "notes_on_the_results": {"notes": ["On 50 k-points, with the screening and the empty bands cut off at 100 eV, G₀W₀'s gap is an unconverged 6.35 eV. Extrapolating the mesh, from 16 and 50 points, changes that by +0.01 eV. Extrapolating the basis, by runs with harder PAW files and cutoffs of up to 260 eV on a coarser mesh, and by a remainder that is fitted to higher cutoffs in small cells, changes it by +0.36 eV. An edge lies between the mesh's points, where the correction is interpolated. The numerical error is about ±0.08 eV, mostly from the basis.", "The remaining notes are on the crystal's structure and ground state.", "The crystal lies 12 meV per atom above another structure of this formula, a measured one (COD 1532747) in space group Pnma."]}, "run_times": {"this_property": ["G₀W₀@r²SCAN quasiparticle energies with their ground state, 6 runs (10 atoms): from 7 s (4 k-points, 341 bands, 100 eV screening cutoff) to 42 s (50 k-points, 341 bands, 100 eV screening cutoff) on 4 vCPUs (AMD EPYC), summing to 1.7 min.", "r²SCAN single point with band energies, 2 runs (10 atoms, 4×4×4 k-mesh): 6 s (bands at 8 k-points) and 6 s (bands at 5 k-points) on 4 vCPUs (AMD EPYC).", "r²SCAN+SOC single point with band energies (10 atoms, 4×4×4 k-mesh, with a search for the band edges over many further k-points): 8 s on 16 vCPUs (AMD EPYC).", "Together these used 9.9 vCPU-minutes."]}}